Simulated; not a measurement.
{"formula": "Sr4AsSe2Cl", "space_group": "I4/mmm", "property": "relaxed structure and formation energy", "method": {"name": "r²SCAN+rVV10", "program": "dft"}, "notes": ["A learned potential took the relaxation's first steps, and DFT finished it. No distortion of lower symmetry was looked for, except any that an order of spins or orbitals brings, so the crystal may be unstable against one.", "The hull is built from a list of measured and predicted phases of these elements, in the same method. Most of those were relaxed by a learned potential and then loosely by DFT, which in a few left the potential's cell as it was.", "A label such as Sr1 counts that element's sites, in the structure's order.", "Our list of phases has no other structure of this formula, so none was compared.", "The gap in r²SCAN+rVV10 is typically 20 to 30% too narrow, by our tests."], "structure": {"cell": {"a": 6.209, "c": 12.579}, "sites": [["Sr", "4c", 0, 0.5, 0], ["Sr", "4e", 0, 0, 0.2388], ["As", "2a", 0, 0, 0], ["Se", "4d", 0, 0.5, 0.25], ["Cl", "2b", 0, 0, 0.5]], "relaxed_in": "r²SCAN+rVV10", "before_relaxation": {"source": "a calculated one from the Alexandria database", "space_group": "I4/mmm", "cell": {"a": 6.269, "c": 12.758}, "sites": [["Sr", "4c", 0, 0.5, 0], ["Sr", "4e", 0, 0, 0.2368], ["As", "2a", 0, 0, 0], ["Se", "4d", 0, 0.5, 0.25], ["Cl", "2b", 0, 0, 0.5]]}}, "values": {"formation_energy_eV_per_atom": -2.198, "energy_above_hull_meV_per_atom": 3, "cohesive_energy_eV_per_atom": 4.39, "band_gap_eV": 1.48, "gap_is_direct": false, "least_direct_gap_eV": 1.49, "density_g_per_cm3": 4.24, "volume_Å3_per_atom": 30.31, "magnetic_order": "none", "dimensions_of_bonding": 3, "is_polar": false, "nearest_neighbours_Å": {"Sr–As": 3.0, "Sr–Cl": 3.1, "Sr–Se": 3.11}, "neighbours": {"Sr1": "2 As at 3.10 Å, 2 Cl at 3.10 Å and 2 Se at 3.14 Å [SrAs₂Cl₂Se₂ octahedron]", "Sr2": "1 As at 3.00 Å, 4 Se at 3.11 Å and 1 Cl at 3.29 Å [SrAsSe₄Cl octahedron]", "As": "6 Sr (2 at 3.00 and 4 at 3.10 Å)", "Se": "6 Sr (4 at 3.11 and 2 at 3.14 Å)", "Cl": "6 Sr (4 at 3.10 and 2 at 3.29 Å)"}, "lowest_mixture_of_other_formulas": [{"formula": "SrSe", "space_group": "Fm-3m", "share_of_atoms": 0.5, "formation_energy_eV_per_atom": -2.388, "structure_is_from": "the Materials Project"}, {"formula": "Sr2AsCl", "space_group": "I4_1/amd", "share_of_atoms": 0.5, "formation_energy_eV_per_atom": -2.015, "structure_is_from": "our own calculations"}], "energy_above_that_mixture_meV_per_atom": 3}, "notes_on_the_results": {"notes": ["Through its 2 As, 2 Se and 2 Cl, Sr1 shares edges with 12 Sr, and corners with 6 Sr (Sr–Cl/As/Se–Sr 180°). Through its 1 As, 4 Se and 1 Cl, Sr2 shares edges with 12 Sr, and corners with 6 Sr (Sr–As/Se/Cl–Sr 175 to 180°).", "The formation energy is relative to fcc Sr (ferromagnetic in r²SCAN+rVV10, unlike the real metal; the moments lower that metal by about 8 meV per Sr atom), grey As, trigonal Se and Cl₂ molecules.", "No moments survive from a start with parallel spins.", "The band gap is indirect, from the zone-boundary point k = (0, 0, 1) to Γ. The least direct gap lies at the zone-boundary point k = (0, 0, 1). Here k is in the reciprocal axes of the conventional cell."], "on_the_method": {"known_error": "On compounds with a large volume per atom in our tests, it missed measured formation enthalpies by 0.06 eV per atom and volumes by 1.7% on average. Its competing phases and elements may have used any of our builds. Put on one zero, their energies agreed within 0.13 meV per atom in nine of ten, but about one magnetic run in fifty ended in another state."}}, "run_times": {"relaxation_and_ground_state": ["The learned potential PET-MAD, first guess at the structure, which DFT may not use (8 atoms): 10 s on 4 vCPUs (Intel Xeon).", "r²SCAN+rVV10 single point, 2 runs (8 atoms): 7 s (36 k-points, spin-polarised) and 8 s (147 k-points) on 4 vCPUs.", "r²SCAN+rVV10 relaxation (8 atoms, 36 k-points, 5 steps): 10 s on 4 vCPUs (Intel Xeon).", "r²SCAN+rVV10 single point with band energies, 2 runs (8 atoms, 36 k-points): 8 s (bands at 19 k-points) and 15 s (bands at 50 k-points) on 4 vCPUs (Intel Xeon).", "Together these used 3.9 vCPU-minutes."]}}